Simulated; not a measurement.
{"title": "Infrared bands before and after a step. First ligand exchange, on β-Si₃N₄(0001) with 6.0 OH and 6.0 NH per nm²: HfCl₄ binds at O–H and loses Cl as HCl", "sort": "first ligand exchange", "process": "Steps of this sort occur in a precursor's half-cycle of atomic layer deposition. These molecules and this surface are one of many combinations that were calculated for comparison, and need not be a working process.", "equation": "O–H* + HfCl₄ → O–HfCl₃* + HCl", "notation": "A star marks what is bound to the surface.", "surface": "β-Si₃N₄(0001) with 6.0 OH and 6.0 NH per nm²", "molecules": ["HfCl₄, hafnium tetrachloride", "HCl, hydrogen chloride"], "series": [{"series": "on several surfaces: HfCl₄ binds at X–H and loses Cl as HCl", "what_changes": "the surface", "here": "β-Si₃N₄(0001) with 6.0 OH and 6.0 NH per nm²"}, {"series": "on β-Si₃N₄(0001) with 6.0 OH and 6.0 NH per nm²: MCl₄ binds at O–H and loses Cl as HCl", "what_changes": "the central atom M", "here": "Hf"}, {"series": "on β-Si₃N₄(0001) with 6.0 OH and 6.0 NH per nm²: HfL₄ binds at O–H and loses L as HL", "what_changes": "the ligand L", "here": "Cl"}], "method": {"structures": "The slab was cut from the bulk crystal, with five atomic planes. Its lowest layers are held at the bulk's places, and their cut bonds are capped with H. Its top was annealed with the learned potential PET-MAD-S 1.6, and r²SCAN+rVV10 then chose among several forms. The cell has r²SCAN+rVV10's own lattice constants. The crystal's own narrow channels run straight through the slab, to its held back. Its lowest empty level lies at its back. A learned potential (or in a few steps a rule) proposed the step's product, and r²SCAN+rVV10 in our DFT code relaxed it and the surface before the step. Lower forms may exist. The periodic cell is 13.16 by 13.16 Å at 120°, with about 10 Å of vacuum along z. For this record each method relaxed all but the 60 held atoms again, in that same cell, by our quasi-Newton optimiser on VASP's forces, to 0.015 eV/Å unless a doubt says otherwise.", "dft": "Plane-wave PAW DFT in VASP 6.6.1, with a cutoff of 520 eV, the Γ point alone, Gaussian smearing of 0.01 eV, a dipole correction, and no spin unless a note says so. A value is r²SCAN+rVV10's unless it names another method.", "vibrations": "Each method's force constants are from central differences of its forces, at ±0.03 Å, or ±0.015 Å for an H on C, N, O, F or another H. Only the atoms whose positions are listed move: the added and the reacting groups, some other groups whose bond to H the step stretches, shortens or turns, and some of the atoms that hold them. The others are held in place, and atoms that a translation of the slab relates share their constants.", "bands": "A band gathers nearby modes with one assignment, and gives their summed intensity and their mean wavenumber, weighted by the intensities of r²SCAN+rVV10's modes. Another method's modes, and those with every moving H replaced by D, are matched by overlap, and left out where that is poor. Modes under 300 cm⁻¹ aren't given, nor the slab's own, nor most that are dark because like groups move out of phase. A band's coupling is the kinetic energy that the held neighbours would have as free masses, as a share of its own. It's stated from 4%, where the band is less sure, and the band is left out from 8%, or from 30% for a ligand's own motion. Some that are given still lie among the slab's own phonons, and would mix with them.", "assignments": "Our code makes the assignments, by each bond's share of the potential energy and the bends' kinetic energies. Shares are rough for bends, and for bonds in a ring or a bridge, so a name with a share under half is unsure too. “On” lists a group's bonded neighbours, and a dash says nothing of a bond's order. Symmetric and antisymmetric compare a bridge's bonds to like atoms, and otherwise the like bonds of the atom that is named first. A skeletal bend changes the directions of the named atom's bonds to heavy atoms. Its share is scaled down above 1100 cm⁻¹, where such motion is mostly recoil. A group is called hydrogen-bonded if its H points towards a C, N, O or F within 2.2 Å, and weakly so within 2.6 Å. Those limits are 2.3 and 2.9 Å for a heavier chalcogen or halogen, and 1.8 and 2.05 Å for a hydride. A force constant is the Cartesian one between the bond's two atoms, along the bond, and not a valence one.", "intensities": "An intensity is the usual double-harmonic one, per mole of cells, for only the named directions of the field. The normal one is from the slope of the whole cell's dipole, so it includes the slab's screening, and is that for a field in the vacuum. That slope is found from the forces in fields of ±0.1 V/Å in PBEsol, and otherwise from the displacements. The in-plane one sums both directions, from PBEsol's Born charges by perturbation theory, with no dipole correction. These are rough on so few k-points, and what their sum misses zero by is taken off the slab's own heavy atoms. ", "anharmonicity": "“With anharmonicity” is an estimate for stretches of H, which takes each bond as a Morse oscillator whose exponent is from DFT's forces at ±0.06 Å, with one exponent for all of a carbon's H. It's rough for hydrogen-bonded groups."}, "known_errors": ["Against 27 measured bands of groups on oxides and nitrides, mostly as powders or films, r²SCAN+rVV10's wavenumbers (with anharmonicity for stretches of H, and otherwise harmonic) are a median 1.5% off, or 27 cm⁻¹, with 11 too high. 25 are within 6%, and the worst is 9% off. Of 24 differences of 20 cm⁻¹ or more between like bands, 19 have the right sign, and their median error is 60%. 2 more measured bands couldn't be matched with a calculated one. 1 hadn't finished, and couldn't turn the verdict. That missed our marks, which were a median of 2.5%, nine in ten within 6%, four signs in five, and differences to 50%.", "Intensities weren't checked on surfaces. In 21 measured bands of 8 small gases, r²SCAN+rVV10's are a median 18% off, and lie between 0.7 and 1.6 times the measured ones, which are themselves unsure by 10 to 20%.", "The former's intensities of over 10 km/mol changed by a median of under 1% (at most 87%).", "The former's intensities of over 10 km/mol changed by a median 3% (at most 25%).", "Wavenumbers are unscaled, and are for this one structure at rest, with its periodic images moving in phase. Overtones, Fermi resonances, line widths, temperature, other conformers and sites, and coupling to groups that are held are all left out."], "before_the_step": {"moving_atoms": "Si₃N₂H₅O₃", "modes_given": "16 of 39", "bands": [{"assignment": "O–H stretch of hydrogen-bonded OH on Si", "at": "O133 O146 O147", "modes": 3, "harmonic_per_cm": {"r²SCAN+rVV10": 3607, "rev-vdW-DF2": 3443, "PBEsol": 3276, "HSE06-D3(BJ)": 3671}, "range_per_cm": [3602, 3611], "by_field_per_cm": {"normal": 3602, "in_plane": 3607}, "with_anharmonicity_per_cm": 3392, "harmonic_with_D_per_cm": 2624, "bond_Å": {"r²SCAN+rVV10": 0.971, "rev-vdW-DF2": 0.984, "PBEsol": 0.995, "HSE06-D3(BJ)": 0.968}, "force_constant_eV_per_Å2": 44.0, "hydrogen_bond": "2.00 Å from H to N"}, {"assignment": "N–H stretch of hydrogen-bonded NH on two Si", "at": "N100 N103", "modes": 2, "harmonic_per_cm": {"r²SCAN+rVV10": 3406, "rev-vdW-DF2": 3278, "PBEsol": 3219, "HSE06-D3(BJ)": 3459}, "with_anharmonicity_per_cm": 3239, "harmonic_with_D_per_cm": 2488, "bond_Å": {"r²SCAN+rVV10": 1.021, "rev-vdW-DF2": 1.032, "PBEsol": 1.038, "HSE06-D3(BJ)": 1.018}, "force_constant_eV_per_Å2": 38.4, "hydrogen_bond": "2.20 Å from H to O"}, {"assignment": "bend of NH on two Si", "at": "N100 N103", "modes": 2, "harmonic_per_cm": {"r²SCAN+rVV10": 1193, "rev-vdW-DF2": 1168, "PBEsol": 1166, "HSE06-D3(BJ)": 1205}, "range_per_cm": [1188, 1206], "by_field_per_cm": {"normal": 1205, "in_plane": 1193}}, {"assignment": "bend of OH on Si", "at": "O133 O146 O147", "share_percent": 77, "modes": 3, "harmonic_per_cm": {"r²SCAN+rVV10": 988, "rev-vdW-DF2": 984, "PBEsol": 1039, "HSE06-D3(BJ)": 1003}, "range_per_cm": [982, 1002], "by_field_per_cm": {"normal": 998, "in_plane": 986}, "harmonic_with_D_per_cm": 752}, {"assignment": "antisymmetric Si–N stretch of NH on two Si", "at": "N103", "share_percent": 36, "mixed_with": "Si–O stretch of OH on Si (36%)", "modes": 1, "harmonic_per_cm": {"r²SCAN+rVV10": 940, "rev-vdW-DF2": 917, "PBEsol": 932, "HSE06-D3(BJ)": 948}, "bond_Å": {"r²SCAN+rVV10": 1.717, "rev-vdW-DF2": 1.727, "PBEsol": 1.73, "HSE06-D3(BJ)": 1.716}, "force_constant_eV_per_Å2": 19.5}, {"assignment": "Si–O stretch of OH on Si", "at": "O133 O146 O147", "share_percent": 73, "modes": 3, "harmonic_per_cm": {"r²SCAN+rVV10": 911, "rev-vdW-DF2": 882, "PBEsol": 898, "HSE06-D3(BJ)": 920}, "range_per_cm": [890, 926], "by_field_per_cm": {"normal": 919, "in_plane": 908}, "harmonic_with_D_per_cm": 897, "bond_Å": {"r²SCAN+rVV10": 1.632, "rev-vdW-DF2": 1.645, "PBEsol": 1.638, "HSE06-D3(BJ)": 1.629}, "force_constant_eV_per_Å2": 26.1}, {"assignment": "bend of NH on two Si", "at": "N100 N103", "share_percent": 72, "mixed_with": "torsion of OH on Si (16%)", "modes": 2, "harmonic_per_cm": {"r²SCAN+rVV10": 815, "rev-vdW-DF2": 819, "PBEsol": 854, "HSE06-D3(BJ)": 818}, "harmonic_with_D_per_cm": 619}], "strongest_left_out_for_their_coupling": ["symmetric Si–N stretch of NH on two Si", "torsion of OH on Si", "antisymmetric Si–N stretch of NH on two Si", "skeletal bend at Si on three N and O", "skeletal bend at NH on two Si"], "agreement": "rev-vdW-DF2's wavenumbers lie a mean 2.3% below r²SCAN+rVV10's, and it agrees on the order of 6 of 6 pairs of bands 20 to 200 cm⁻¹ apart. PBEsol's wavenumbers lie a mean 1.3% below r²SCAN+rVV10's, and it agrees on the order of 6 of 6 pairs of bands 20 to 200 cm⁻¹ apart. HSE06-D3(BJ)'s wavenumbers lie a mean 1.2% above r²SCAN+rVV10's, and it agrees on the order of 6 of 6 pairs of bands 20 to 200 cm⁻¹ apart."}, "after_the_step": {"moving_atoms": "HfSi₃N₂H₄O₃Cl₃", "modes_given": "14 of 48", "bands": [{"assignment": "O–H stretch of OH on Si", "at": "O146", "modes": 1, "harmonic_per_cm": {"r²SCAN+rVV10": 3807, "rev-vdW-DF2": 3675, "PBEsol": 3704, "HSE06-D3(BJ)": 3871}, "with_anharmonicity_per_cm": 3620, "harmonic_with_D_per_cm": 2771, "bond_Å": {"r²SCAN+rVV10": 0.962, "rev-vdW-DF2": 0.973, "PBEsol": 0.973, "HSE06-D3(BJ)": 0.959}, "force_constant_eV_per_Å2": 49.6}, {"assignment": "O–H stretch of hydrogen-bonded OH on Si", "at": "O147", "modes": 1, "harmonic_per_cm": {"r²SCAN+rVV10": 3685, "rev-vdW-DF2": 3508, "PBEsol": 3331, "HSE06-D3(BJ)": 3746}, "with_anharmonicity_per_cm": 3483, "harmonic_with_D_per_cm": 2681, "normal_intensity_km_per_mol": {"r²SCAN+rVV10": 0.6, "rev-vdW-DF2": 2.1, "PBEsol": 12, "HSE06-D3(BJ)": 0.5}, "bond_Å": {"r²SCAN+rVV10": 0.968, "rev-vdW-DF2": 0.981, "PBEsol": 0.992, "HSE06-D3(BJ)": 0.964}, "force_constant_eV_per_Å2": 45.8, "hydrogen_bond": "2.11 Å from H to N"}, {"assignment": "N–H stretch of hydrogen-bonded NH on two Si", "at": "N100", "modes": 1, "harmonic_per_cm": {"r²SCAN+rVV10": 3494, "rev-vdW-DF2": 3386, "PBEsol": 3361, "HSE06-D3(BJ)": 3544}, "with_anharmonicity_per_cm": 3332, "harmonic_with_D_per_cm": 2553, "bond_Å": {"r²SCAN+rVV10": 1.015, "rev-vdW-DF2": 1.025, "PBEsol": 1.028, "HSE06-D3(BJ)": 1.012}, "force_constant_eV_per_Å2": 40.4, "hydrogen_bond": "2.04 Å from H to O"}, {"assignment": "N–H stretch of weakly hydrogen-bonded NH on two Si", "at": "N103", "modes": 1, "harmonic_per_cm": {"r²SCAN+rVV10": 3476, "rev-vdW-DF2": 3378, "PBEsol": 3369, "HSE06-D3(BJ)": 3538}, "with_anharmonicity_per_cm": 3315, "harmonic_with_D_per_cm": 2540, "bond_Å": {"r²SCAN+rVV10": 1.017, "rev-vdW-DF2": 1.026, "PBEsol": 1.028, "HSE06-D3(BJ)": 1.013}, "force_constant_eV_per_Å2": 40.0, "hydrogen_bond": "2.39 Å from H to O"}, {"assignment": "bend of NH on two Si", "at": "N100 N103", "mixed_with": "antisymmetric Si–N stretch of NH on two Si (18%)", "modes": 2, "harmonic_per_cm": {"r²SCAN+rVV10": 1189, "rev-vdW-DF2": 1162, "PBEsol": 1149, "HSE06-D3(BJ)": 1201}, "range_per_cm": [1186, 1195], "by_field_per_cm": {"normal": 1195, "in_plane": 1188}}, {"assignment": "Si–O stretch of O on Hf and Si", "at": "O133", "share_percent": 63, "mixed_with": "Hf–O stretch of O on Hf and Si (35%)", "modes": 1, "harmonic_per_cm": {"r²SCAN+rVV10": 1017, "rev-vdW-DF2": 979, "PBEsol": 988, "HSE06-D3(BJ)": 1029}, "harmonic_with_D_per_cm": 1014, "bond_Å": {"r²SCAN+rVV10": 1.637, "rev-vdW-DF2": 1.65, "PBEsol": 1.644, "HSE06-D3(BJ)": 1.632}, "force_constant_eV_per_Å2": 20.9}, {"assignment": "bend of OH on Si", "at": "O147", "share_percent": 33, "mixed_with": "antisymmetric Si–N stretch of NH on two Si (26%); Si–O stretch of OH on Si (19%)", "modes": 1, "harmonic_per_cm": {"r²SCAN+rVV10": 970, "rev-vdW-DF2": 962, "HSE06-D3(BJ)": 982}, "normal_intensity_km_per_mol": {"r²SCAN+rVV10": 1.7, "rev-vdW-DF2": 0.3, "HSE06-D3(BJ)": 2.5}}, {"assignment": "antisymmetric Si–N stretch of NH on two Si", "at": "N103", "share_percent": 40, "mixed_with": "bend of OH on Si (37%)", "modes": 1, "harmonic_per_cm": {"r²SCAN+rVV10": 951, "rev-vdW-DF2": 937, "PBEsol": 945, "HSE06-D3(BJ)": 962}, "bond_Å": {"r²SCAN+rVV10": 1.701, "rev-vdW-DF2": 1.708, "PBEsol": 1.707, "HSE06-D3(BJ)": 1.698}, "force_constant_eV_per_Å2": 21.5}, {"assignment": "Si–O stretch of OH on Si", "at": "O147", "share_percent": 72, "mixed_with": "antisymmetric Si–N stretch of NH on two Si (16%)", "modes": 1, "harmonic_per_cm": {"r²SCAN+rVV10": 892, "rev-vdW-DF2": 864, "PBEsol": 878, "HSE06-D3(BJ)": 903}, "harmonic_with_D_per_cm": 902, "bond_Å": {"r²SCAN+rVV10": 1.635, "rev-vdW-DF2": 1.648, "PBEsol": 1.641, "HSE06-D3(BJ)": 1.631}, "force_constant_eV_per_Å2": 25.7}, {"assignment": "bend of OH on Si", "at": "O146", "share_percent": 48, "mixed_with": "Si–O stretch of OH on Si (36%)", "modes": 1, "harmonic_per_cm": {"r²SCAN+rVV10": 843, "rev-vdW-DF2": 819, "PBEsol": 821, "HSE06-D3(BJ)": 853}}, {"assignment": "antisymmetric Hf–Cl stretch of Cl on Hf", "at": "Cl153 Cl154 Cl155", "share_percent": 79, "coupling_percent": 10, "modes": 2, "harmonic_per_cm": {"r²SCAN+rVV10": 395, "rev-vdW-DF2": 386, "PBEsol": 393, "HSE06-D3(BJ)": 395}, "range_per_cm": [391, 398], "harmonic_with_D_per_cm": 397, "bond_Å": {"r²SCAN+rVV10": 2.313, "rev-vdW-DF2": 2.32, "PBEsol": 2.305, "HSE06-D3(BJ)": 2.308}, "force_constant_eV_per_Å2": 15.9}, {"assignment": "symmetric Hf–Cl stretch of Cl on Hf", "at": "Cl153", "share_percent": 76, "coupling_percent": 18, "modes": 1, "harmonic_per_cm": {"r²SCAN+rVV10": 373, "rev-vdW-DF2": 364, "PBEsol": 366, "HSE06-D3(BJ)": 374}, "bond_Å": {"r²SCAN+rVV10": 2.325, "rev-vdW-DF2": 2.333, "PBEsol": 2.316, "HSE06-D3(BJ)": 2.32}, "force_constant_eV_per_Å2": 15.0}], "strongest_left_out_for_their_coupling": ["bend of NH on two Si", "torsion of OH on Si", "symmetric Si–N stretch of NH on two Si", "antisymmetric Si–N stretch of NH on two Si", "Hf–Cl stretch of Cl on Hf", "skeletal bend at Si on three N and O"], "agreement": "rev-vdW-DF2's wavenumbers lie a mean 2.8% below r²SCAN+rVV10's, and it agrees on the order of 13 of 13 pairs of bands 20 to 200 cm⁻¹ apart. PBEsol's wavenumbers lie a mean 3.0% below r²SCAN+rVV10's, and it agrees on the order of 9 of 10 pairs of bands 20 to 200 cm⁻¹ apart. HSE06-D3(BJ)'s wavenumbers lie a mean 1.2% above r²SCAN+rVV10's, and it agrees on the order of 13 of 13 pairs of bands 20 to 200 cm⁻¹ apart."}, "difference_spectrum": {"about": "r²SCAN+rVV10's harmonic spectrum of the moving groups alone, after the step less before, for a field along the normal, with Gaussian lines 20 cm⁻¹ wide at half height. These are its largest peaks above 1080 cm⁻¹ that come from the bands given, each as the km/mol of one line of the same height. A band that only shifts makes a loss beside a gain, though one of the two can be too low or too weak to be listed. Gases aren't included. Nor are any groups that were held, whose intensities can change by as much or more, as an adsorbate screens or turns them.", "peaks": [{"per_cm": 3807, "mostly": "O–H stretch of OH on Si"}, {"per_cm": 3602, "mostly": "O–H stretch of hydrogen-bonded OH on Si"}, {"per_cm": 3492, "mostly": "N–H stretch of hydrogen-bonded NH on two Si"}, {"per_cm": 3406, "mostly": "N–H stretch of hydrogen-bonded NH on two Si"}, {"per_cm": 1209, "mostly": "bend of NH on two Si"}, {"per_cm": 1190, "mostly": "bend of NH on two Si"}], "held_groups": "By PBEsol's forces in fields of ±0.1 V/Å, and with each bond as a local mode, the held bonds' stretches' summed normal intensity goes from 92 to 73 km/mol for 7 N–H and from 104 to 92 km/mol for 6 O–H."}, "run_times": ["r²SCAN+rVV10 relaxation in VASP, after a rough warm-up in PBEsol, 2 runs (150 to 153 atoms): 456 to 738 s each on 32 vCPUs (AMD EPYC, Intel Xeon).", "r²SCAN+rVV10 force constants and dipole derivatives by finite differences in VASP, after a rough warm-up in PBEsol, 10 runs (150 to 153 atoms): 1,005 to 7,840 s each on 32 vCPUs (AMD EPYC).", "rev-vdW-DF2 relaxation in VASP, after a rough warm-up in PBEsol, 2 runs (150 to 153 atoms): 680 to 1,739 s each on 16 vCPUs (AMD EPYC).", "rev-vdW-DF2 force constants and dipole derivatives by finite differences in VASP, after a rough warm-up in PBEsol, 8 runs (150 to 153 atoms): 871 to 9,331 s each on 16 vCPUs (AMD EPYC, Intel Xeon).", "PBEsol relaxation in VASP, after a rough warm-up in PBEsol, 2 runs (150 to 153 atoms): 785 to 1,140 s each on 16 vCPUs (AMD EPYC).", "PBEsol force constants and dipole derivatives by finite differences in VASP, after a rough warm-up in PBEsol, 8 runs (150 to 153 atoms): 570 to 6,158 s each on 16 vCPUs (AMD EPYC, Intel Xeon).", "PBEsol Born charges by perturbation theory in VASP, after a rough warm-up in PBEsol, 2 runs (150 to 153 atoms): 3,894 to 5,037 s each on 16 vCPUs (AMD EPYC, Intel Xeon).", "PBEsol forces in two fields along the normal in VASP, after a rough warm-up in PBEsol, 2 runs (150 to 153 atoms): 366 to 681 s each on 16 vCPUs (AMD EPYC).", "HSE06-D3(BJ) relaxation in VASP, after a rough warm-up in PBEsol, 2 runs (150 to 153 atoms): 4,608 to 8,489 s each on 32 vCPUs (AMD EPYC, Intel Xeon).", "HSE06-D3(BJ) force constants and dipole derivatives by finite differences in VASP, after a rough warm-up in PBEsol, 14 runs (150 to 153 atoms): 5,318 to 19,769 s each on 32 vCPUs (AMD EPYC, Intel Xeon)."]}